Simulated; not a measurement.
{"formula": "Ba3Pd2ScO9", "space_group": "P-3m1", "property": "relaxed structure and formation energy", "method": {"name": "r²SCAN", "program": "dft", "known_error": "On oxides and halides in our tests, it missed measured formation enthalpies by 0.07 eV per atom and volumes by 1% on average. Its competing phases and elements may have used any of our builds. Put on one zero, their energies agreed within 0.13 meV per atom in nine of ten, but about one magnetic run in fifty ended in another state."}, "notes": ["A learned potential took the relaxation's first steps, and DFT finished it. No distortion of lower symmetry was looked for, except any that an order of spins or orbitals brings, so the crystal may be unstable against one.", "The hull is built from a list of measured and predicted phases of these elements, in the same method. Most of those were relaxed by a learned potential and then loosely by DFT, which in a few left the potential's cell as it was.", "In our tests the cohesive energies of 22 transition metals missed by 0.4 eV per atom on average, and a compound carries its elements' errors in proportion.", "The states at the Fermi level are averaged over about 0.1 eV.", "A label such as Ba1 counts that element's sites, in the structure's order.", "The formation energy is relative to bcc Ba, fcc Pd (ferromagnetic in r²SCAN, unlike the real metal; the moments lower that metal by about 10 meV per Pd atom), hcp Sc (ferromagnetic in r²SCAN, unlike the real metal; the moments lower that metal by about 40 meV per Sc atom) and O₂ molecules.", "Our list of phases has no other structure of this formula, so none was compared.", "Without a U, r²SCAN can turn an insulating oxide or halide with moments into a metal.", "r²SCAN can give a metal moments that are too large, or that the real one lacks, and can choose the wrong order."], "caution": "Some of these results are doubtful; see the notes after them.", "values": {"formation_energy_eV_per_atom": -2.1, "energy_above_hull_meV_per_atom": 59, "cohesive_energy_eV_per_atom": 5.03, "band_gap_eV": 0.0, "states_at_fermi_level_per_eV_per_atom": 0.54, "unenhanced_sommerfeld_coefficient_mJ_per_K2_per_mol_of_atoms": 1.28, "density_g_per_cm3": 6.73, "volume_Å3_per_atom": 13.38, "magnetic_order": "ferromagnetic", "kind_of_order_is_decided_in_this_method": false, "net_moment_μB_per_formula_unit": 1.0, "dimensions_of_bonding": 3, "is_polar": false, "nearest_neighbours_Å": {"Pd–O": 1.96, "Sc–O": 2.09, "Ba–O": 2.83}, "neighbours": {"Ba1": "12 O at 2.87 Å [BaO₁₂ cuboctahedron]", "Ba2": "12 O (3 at 2.83, 6 at 2.87 and 3 at 2.92 Å) [BaO₁₂ cuboctahedron]", "Pd": "6 O (3 at 1.96 and 3 at 2.04 Å) [PdO₆ octahedron]", "Sc": "6 O at 2.09 Å [ScO₆ octahedron]", "O1": "2 Pd at 2.04 Å (180° apart) and 4 Ba (2 at 2.83 and 2 at 2.87 Å)", "O2": "1 Pd at 1.96 Å, 1 Sc at 2.09 Å (Pd–O–Sc 180°) and 4 Ba (3 at 2.87 and 1 at 2.92 Å)"}, "shortest_distances_of_other_pairs_Å": {"Ba–Pd": 3.49, "Ba–Sc": 3.52}, "lowest_mixture_of_other_formulas": [{"formula": "BaPdO3", "space_group": "P6_3cm", "share_of_atoms": 0.667, "formation_energy_eV_per_atom": -1.664, "structure_is_by_analogy": true}, {"formula": "BaSc2O4", "space_group": "C2/c", "share_of_atoms": 0.233, "formation_energy_eV_per_atom": -3.602, "structure_is_from": "the Materials Project"}, {"formula": "BaO2", "space_group": "I4/mmm", "share_of_atoms": 0.1, "formation_energy_eV_per_atom": -2.087, "structure_is_from": "the Materials Project"}], "energy_above_that_mixture_meV_per_atom": 59}, "structure": {"cell": {"a": 5.735, "c": 7.048}, "sites": [["Ba", "1a", 0, 0, 0], ["Ba", "2d", "1/3", "2/3", 0.3257], ["Pd", "2d", "1/3", "2/3", 0.8309], ["Sc", "1b", 0, 0, 0.5], ["O", "3e", 0.5, 0, 0], ["O", "6i", 0.1711, 0.8289, 0.6714]], "relaxed_in": "r²SCAN", "before_relaxation": {"source": "a calculated one from the Alexandria database", "space_group": "P-3m1", "cell": {"a": 5.815, "c": 7.15}, "sites": [["Ba", "1a", 0, 0, 0], ["Ba", "2d", "1/3", "2/3", 0.3238], ["Pd", "2d", "1/3", "2/3", 0.8295], ["Sc", "1b", 0, 0, 0.5], ["O", "3e", 0.5, 0, 0], ["O", "6i", 0.17, 0.83, 0.6703]]}}, "notes_on_the_results": {"notes": ["A rougher run with slight opposed spins ended close enough in energy to parallel spins that those may not be the lowest, so the kind of order isn't decided.", "Through its 12 O, Ba1 shares faces with 6 Ba, 6 Pd and 2 Sc, and corners with 12 Ba. Through its 12 O, Ba2 shares faces with 6 Ba, 5 Pd and 3 Sc, and corners with 12 Ba. Through its 6 O, Pd shares faces with 8 Ba, and corners with 3 Pd (Pd–O–Pd 180°) and 3 Sc. Through its 6 O, Sc shares faces with 8 Ba, and corners with 6 Pd.", "Its Fermi level lies about 0.1 eV below a gap of about 0.4 eV, with 1 hole between them for every 15 atoms."]}, "run_times": {"relaxation_and_ground_state": ["The learned potential PET-MAD, first guess at the structure, which DFT may not use (15 atoms): 18 s on 4 vCPUs (AMD EPYC).", "r²SCAN single point, 5 runs (15 atoms): from 8 s (100 k-points, light settings) to 23 s (100 k-points, spin-polarised, light settings) on 4 vCPUs (AMD EPYC), summing to 76 s.", "r²SCAN single point, 6 runs: from 10 s (30 atoms, 50 k-points, spin-polarised, light settings) to 31 s (30 atoms, 72 k-points, spin-polarised, light settings) on 16 vCPUs (AMD EPYC), summing to 1.7 min.", "r²SCAN relaxation (15 atoms, 243 k-points, spin-polarised, 5 steps): 17 s on 16 vCPUs (AMD EPYC).", "r²SCAN single point with band energies, 2 runs (15 atoms, 525 k-points, spin-polarised): 22 s (bands at 28 k-points) and 27 s (bands at 131 k-points) on 16 vCPUs (AMD EPYC).", "Together these used 51 vCPU-minutes."]}}